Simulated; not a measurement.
{"series": "Responses to fields and strains: Al0.75Sc0.25N with 3 X on cation sites and 1 cation vacancy, in a cell of 48 formula units, as a film at 0% strain", "what_changes": "the element X", "about": "These values are gathered from the members' own records, and the series may have further members that aren't given here. A pair of members is compared in the methods that have both. The methods disagree on it if two put it in opposite orders, each by more than any stated margin, and it's otherwise too close to tell if one is within that margin. Signs are counted likewise. A percentage is null where the mean size is within the margin. Agreement between methods doesn't show that they're right.", "quantities": [{"quantity": "the wurtzite phase's static permittivity along c", "methods_and_checks": ["DFT, for one domain at 0 K, from structures that the learned potential PET-MAD proposed. Each functional has its own relaxations. Against measurements, the static permittivity of stress-free cells in r²SCAN+rVV10 had errors of −35 to +15% (9 values) in AlN and its alloys."], "members": [{"member": "Hf", "r²SCAN+rVV10": 14.9, "r²SCAN": 14.98, "PBEsol": 16.12, "LDA": 15.78}, {"member": "Zr", "r²SCAN+rVV10": 15.1, "r²SCAN": 15.19, "PBEsol": 16.32, "LDA": 15.95}, {"member": "Si", "r²SCAN+rVV10": 12.28, "r²SCAN": 12.25, "PBEsol": 13.14, "LDA": 12.93}], "agreement": {"margin": 0.05, "all methods": {"on_each_member's_sign": {"agree": 3, "disagree": 0}, "on_each_pair's_order": {"agree": 3, "disagree": 0}}, "r²SCAN against r²SCAN+rVV10": {"on_each_member's_sign": {"agree": 3, "disagree": 0}, "on_each_pair's_order": {"agree": 3, "disagree": 0}, "mean_difference": 0.0467, "mean_absolute_difference_as_percent_of_the_mean_size": 0.5, "mean_absolute_difference_in_changes_between_members_as_percent_of_their_mean_size": 4.3}, "PBEsol against r²SCAN+rVV10": {"on_each_member's_sign": {"agree": 3, "disagree": 0}, "on_each_pair's_order": {"agree": 3, "disagree": 0}, "mean_difference": 1.1, "mean_absolute_difference_as_percent_of_the_mean_size": 7.8, "mean_absolute_difference_in_changes_between_members_as_percent_of_their_mean_size": 12.8}, "LDA against r²SCAN+rVV10": {"on_each_member's_sign": {"agree": 3, "disagree": 0}, "on_each_pair's_order": {"agree": 3, "disagree": 0}, "mean_difference": 0.793, "mean_absolute_difference_as_percent_of_the_mean_size": 5.6, "mean_absolute_difference_in_changes_between_members_as_percent_of_their_mean_size": 8.2}}}, {"quantity": "the wurtzite phase's e33, in C/m²", "methods_and_checks": ["DFT, for one domain at 0 K, from structures that the learned potential PET-MAD proposed. Each functional has its own relaxations. Against measurements, the constants e of stress-free cells in r²SCAN+rVV10 had errors of −13 to +24% (14 values) in AlN and its alloys."], "members": [{"member": "Hf", "r²SCAN+rVV10": 2.72, "r²SCAN": 2.67, "PBEsol": 2.93, "LDA": 3.03}, {"member": "Zr", "r²SCAN+rVV10": 2.69, "r²SCAN": 2.65, "PBEsol": 2.91, "LDA": 3.01}, {"member": "Si", "r²SCAN+rVV10": 2.23, "r²SCAN": 2.14, "PBEsol": 2.36, "LDA": 2.48}], "agreement": {"margin": 0.015, "all methods": {"on_each_member's_sign": {"agree": 3, "disagree": 0}, "on_each_pair's_order": {"agree": 3, "disagree": 0}}, "r²SCAN against r²SCAN+rVV10": {"on_each_member's_sign": {"agree": 3, "disagree": 0}, "on_each_pair's_order": {"agree": 3, "disagree": 0}, "mean_difference": -0.06, "mean_absolute_difference_as_percent_of_the_mean_size": 2.4, "mean_absolute_difference_in_changes_between_members_as_percent_of_their_mean_size": 10.2}, "PBEsol against r²SCAN+rVV10": {"on_each_member's_sign": {"agree": 3, "disagree": 0}, "on_each_pair's_order": {"agree": 3, "disagree": 0}, "mean_difference": 0.187, "mean_absolute_difference_as_percent_of_the_mean_size": 7.3, "mean_absolute_difference_in_changes_between_members_as_percent_of_their_mean_size": 18.4}, "LDA against r²SCAN+rVV10": {"on_each_member's_sign": {"agree": 3, "disagree": 0}, "on_each_pair's_order": {"agree": 3, "disagree": 0}, "mean_difference": 0.293, "mean_absolute_difference_as_percent_of_the_mean_size": 11.5, "mean_absolute_difference_in_changes_between_members_as_percent_of_their_mean_size": 14.3}}}, {"quantity": "the wurtzite phase's d33 with its plane clamped, in pm/V", "methods_and_checks": ["DFT, for one domain at 0 K, from structures that the learned potential PET-MAD proposed. Each functional has its own relaxations. Against measurements, the constants d of stress-free cells in r²SCAN+rVV10 had errors of −22 to +28% (9 values) in AlN and its alloys."], "members": [{"member": "Hf", "r²SCAN+rVV10": 12.39, "r²SCAN": 12.18, "PBEsol": 15.24, "LDA": 15.19}, {"member": "Zr", "r²SCAN+rVV10": 12.25, "r²SCAN": 12.07, "PBEsol": 15.08, "LDA": 14.99}, {"member": "Si", "r²SCAN+rVV10": 9.25, "r²SCAN": 8.8, "PBEsol": 10.9, "LDA": 11.14}], "agreement": {"margin": 0.05, "all methods": {"on_each_member's_sign": {"agree": 3, "disagree": 0}, "on_each_pair's_order": {"agree": 3, "disagree": 0}}, "r²SCAN against r²SCAN+rVV10": {"on_each_member's_sign": {"agree": 3, "disagree": 0}, "on_each_pair's_order": {"agree": 3, "disagree": 0}, "mean_difference": -0.28, "mean_absolute_difference_as_percent_of_the_mean_size": 2.5, "mean_absolute_difference_in_changes_between_members_as_percent_of_their_mean_size": 8.6}, "PBEsol against r²SCAN+rVV10": {"on_each_member's_sign": {"agree": 3, "disagree": 0}, "on_each_pair's_order": {"agree": 3, "disagree": 0}, "mean_difference": 2.44, "mean_absolute_difference_as_percent_of_the_mean_size": 21.6, "mean_absolute_difference_in_changes_between_members_as_percent_of_their_mean_size": 38.2}, "LDA against r²SCAN+rVV10": {"on_each_member's_sign": {"agree": 3, "disagree": 0}, "on_each_pair's_order": {"agree": 3, "disagree": 0}, "mean_difference": 2.48, "mean_absolute_difference_as_percent_of_the_mean_size": 21.9, "mean_absolute_difference_in_changes_between_members_as_percent_of_their_mean_size": 29.0}}}, {"quantity": "the wurtzite phase's thickness coupling kt², in %", "methods_and_checks": ["DFT, for one domain at 0 K, from structures that the learned potential PET-MAD proposed. Each functional has its own relaxations. Against measurements, the coupling of stress-free cells in r²SCAN+rVV10 had errors of −4 to +94% (7 values) in AlN and its alloys."], "members": [{"member": "Hf", "r²SCAN+rVV10": 20.3, "r²SCAN": 19.7, "PBEsol": 23.8, "LDA": 24.8}, {"member": "Zr", "r²SCAN+rVV10": 19.8, "r²SCAN": 19.2, "PBEsol": 23.3, "LDA": 24.2}, {"member": "Si", "r²SCAN+rVV10": 16.0, "r²SCAN": 14.8, "PBEsol": 18.1, "LDA": 19.4}], "agreement": {"margin": 0.15, "all methods": {"on_each_member's_sign": {"agree": 3, "disagree": 0}, "on_each_pair's_order": {"agree": 3, "disagree": 0}}, "r²SCAN against r²SCAN+rVV10": {"on_each_member's_sign": {"agree": 3, "disagree": 0}, "on_each_pair's_order": {"agree": 3, "disagree": 0}, "mean_difference": -0.8, "mean_absolute_difference_as_percent_of_the_mean_size": 4.3, "mean_absolute_difference_in_changes_between_members_as_percent_of_their_mean_size": 14.0}, "PBEsol against r²SCAN+rVV10": {"on_each_member's_sign": {"agree": 3, "disagree": 0}, "on_each_pair's_order": {"agree": 3, "disagree": 0}, "mean_difference": 3.03, "mean_absolute_difference_as_percent_of_the_mean_size": 16.2, "mean_absolute_difference_in_changes_between_members_as_percent_of_their_mean_size": 32.6}, "LDA against r²SCAN+rVV10": {"on_each_member's_sign": {"agree": 3, "disagree": 0}, "on_each_pair's_order": {"agree": 3, "disagree": 0}, "mean_difference": 4.1, "mean_absolute_difference_as_percent_of_the_mean_size": 21.9, "mean_absolute_difference_in_changes_between_members_as_percent_of_their_mean_size": 25.6}}}, {"quantity": "the wurtzite phase's C33, in GPa", "methods_and_checks": ["DFT, for one domain at 0 K, from structures that the learned potential PET-MAD proposed. Each functional has its own relaxations. Against measurements, the stiffness of stress-free cells in r²SCAN+rVV10 had errors of −16 to +14% (19 values) in AlN and its alloys."], "members": [{"member": "Hf", "r²SCAN+rVV10": 219.0, "r²SCAN": 219.0, "PBEsol": 192.0, "LDA": 200.0}, {"member": "Zr", "r²SCAN+rVV10": 220.0, "r²SCAN": 219.0, "PBEsol": 193.0, "LDA": 201.0}, {"member": "Si", "r²SCAN+rVV10": 241.0, "r²SCAN": 244.0, "PBEsol": 216.0, "LDA": 222.0}], "agreement": {"margin": 1.5, "all methods": {"on_each_member's_sign": {"agree": 3, "disagree": 0}, "on_each_pair's_order": {"agree": 2, "disagree": 0, "too_close_to_tell": 1}}, "r²SCAN against r²SCAN+rVV10": {"on_each_member's_sign": {"agree": 3, "disagree": 0}, "on_each_pair's_order": {"agree": 2, "disagree": 0, "too_close_to_tell": 1}, "mean_difference": 0.667, "mean_absolute_difference_as_percent_of_the_mean_size": 0.6, "mean_absolute_difference_in_changes_between_members_as_percent_of_their_mean_size": 18.2}, "PBEsol against r²SCAN+rVV10": {"on_each_member's_sign": {"agree": 3, "disagree": 0}, "on_each_pair's_order": {"agree": 2, "disagree": 0, "too_close_to_tell": 1}, "mean_difference": -26.3, "mean_absolute_difference_as_percent_of_the_mean_size": 11.6, "mean_absolute_difference_in_changes_between_members_as_percent_of_their_mean_size": 9.1}, "LDA against r²SCAN+rVV10": {"on_each_member's_sign": {"agree": 3, "disagree": 0}, "on_each_pair's_order": {"agree": 2, "disagree": 0, "too_close_to_tell": 1}, "mean_difference": -19.0, "mean_absolute_difference_as_percent_of_the_mean_size": 8.4, "mean_absolute_difference_in_changes_between_members_as_percent_of_their_mean_size": 0.0}}}]}